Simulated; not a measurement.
{"formula": "Cu2CdGeSeS3", "space_group": "Cm", "property": "surface energy and band edges", "of": {"face": "(1 0 0)", "terminations": ["Cu2CdGe, with S at 0.65 Å beneath it as cut", "SeS2, with S at 0.22 Å beneath it as cut"]}, "method": {"name": "r²SCAN on a slab", "program": "dft"}, "notes": ["The cut breaks 3.9 Cu–S (2.29 Å), 1.9 Cd–S (2.55 Å) and 1.9 Ge–Se (2.37 Å) bonds per nm², for the two new faces together.", "The slab's two sides differ, so its energy and stress are their means, and any pair of numbers is in the order of the terminations.", "The slab is bare and stoichiometric. A learned potential (PET-OMat) chose its cut.", "The remaining notes are on the crystal's structure and ground state.", "r²SCAN puts Cu's and Ag's filled d levels too high, so such a compound's gap is typically 0.6 to 1.1 eV too narrow, and can close."], "caution": "Some of these results are doubtful; see the notes after them.", "structure": {"cell": {"a": 7.872, "b": 7.862, "c": 6.581, "beta": 126.17}, "sites": [["Cu", "4b", 0, 0.2353, 0], ["Cd", "2a", 0.4909, 0, 0.4775], ["Ge", "2a", 0.9838, 0, 0.4829], ["Se", "2a", 0.3571, 0, 0.762], ["S", "2a", 0.8914, 0, 0.7488], ["S", "4b", 0.3561, 0.2743, 0.2184]], "relaxed_in": "r²SCAN", "starting_structure": "a calculated one from the Open Quantum Materials Database", "slab": {"atoms": 48, "thickness_A": 19.1, "surface_cell": {"a": 6.58, "b": 7.86, "gamma": 90.0}}}, "values": {"mean_surface_energy_J_per_m2": null, "ionisation_energy_eV": null, "electron_affinity_eV": null}, "ground_state": {"method": "r²SCAN", "program": "dft", "energy_above_hull_meV_per_atom": 14, "magnetic_order": "none"}, "notes_on_the_results": {"notes": ["As cut, the slab seems to have an electric field inside, from a polar cut or from charge that passes between its sides, and it wasn't relaxed. Another termination of this face needn't have one. Such a field tilts a slab's levels, and makes its energy depend on its thickness. So its figures are unreliable, and none is given as a value."], "on_the_method": {"known_error": "None applies, since it gives no value."}}, "run_times": {"this_property": ["The learned potential PET-OMat, first guess at the structure, which DFT may not use (8 atoms): 10 s on 4 vCPUs (Intel Xeon).", "The learned potential PET-OMat, screening and relaxations of candidate slabs, 5 runs (at most 128 atoms): from 38 s (1 face) to 5.0 min (13 faces) on 16 vCPUs, summing to 9.0 min.", "r²SCAN single point, 31 runs: from 17 s (32 atoms, 6 k-points, cell with vacuum) to 6.4 min (96 atoms, 30 k-points, cell with vacuum) on 16 vCPUs (AMD EPYC), summing to 58 min.", "r²SCAN single point, 6 runs: from 25 s (8 atoms, 252 k-points) to 41 s (24 atoms, 9 k-points, cell with vacuum) on 4 vCPUs (AMD EPYC), summing to 3.2 min.", "r²SCAN relaxation in a fixed cell, 7 runs (cell with vacuum): from 43 s (24 atoms, 16 k-points, 5 steps) to 8.0 min (80 atoms, 20 k-points, 7 steps) on 16 vCPUs (AMD EPYC), summing to 16 min.", "HSE06 single point with band energies (8 atoms, 100 k-points, bands at 2 k-points): 36 s on 16 vCPUs (AMD EPYC).", "r²SCAN single point with band energies, 2 runs (8 atoms, bands at 1 k-point): 14 s (100 k-points) and 16 s (128 k-points) on 4 vCPUs (AMD EPYC).", "r²SCAN single point with band energies, 2 runs (cell with vacuum): 89 s (40 atoms, 25 k-points, bands at 20 k-points) and 2.2 min (48 atoms, 18 k-points, bands at 22 k-points) on 16 vCPUs (AMD EPYC).", "HSE06 single point, 3 runs (cell with vacuum): from 7.1 min (24 atoms, 9 k-points) to 94 min (48 atoms, 6 k-points) on 16 vCPUs (AMD EPYC), summing to 1.9 h.", "Together these used 54 vCPU-hours.", "These runs were for 9 cuts of its faces together."]}}